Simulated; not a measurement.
{"material": "amorphous Fe₇₂B₂₀W₈", "nominal_atomic_percent": {"B": 20.0, "Fe": 72.0, "W": 8.0}, "how_its_cells_were_made": "The learned potential PET-OMat-S 1.0 cooled 4 melts of about 100 atoms (starting temperature 3500 to 4000 K) at 96 to 110 K/ps, with its pressure corrected to DFT's, to 45% of their starting temperature, and then to 300 K in a few ps. VASP, in r²SCAN at one k-point, with collinear spin from a ferromagnetic start, then relaxed each glass's atoms and volume at 0 K. So fast a quench leaves more disorder than a real glass has, and the composition may really crystallise or unmix.", "cell": "Number 4 of 4. One cell's values scatter about the glass's.", "atoms_in_the_cell": {"B": 20, "Fe": 72, "W": 8}, "structure": {"method": "A learned potential's quench, relaxed in r²SCAN by VASP.", "cubic_cell_side_angstrom": 10.304, "positions_angstrom": {"B": [[4.74, 9.56, 7.8], [6.47, 6.69, 2.28], [2.53, 1.62, 2.31], [7.25, 1.14, 4.76], [1.25, 8.9, 3.83], [5.06, 7.1, 5.76], [6.54, 2.55, 8.59], [3.74, 4.88, 0.22], [5.13, 7.77, 7.61], [7.7, 5.29, 9.12], [6.41, 9.66, 10.13], [4.19, 10.27, 4.57], [2.53, 5.9, 4.21], [8.98, 4.48, 3.73], [3.61, 2.92, 2.97], [3.42, 7.41, 2.31], [3.63, 6.22, 5.46], [1.06, 8.9, 7.13], [0.12, 5.88, 6.22], [0.88, 1.74, 5.12]], "Fe": [[0.21, 9.3, 1.9], [6.95, 4.87, 3.41], [3.19, 7.83, 6.94], [7.06, 5.33, 0.75], [2.27, 2.75, 6.38], [6.07, 6.56, 9.0], [9.54, 7.66, 6.82], [4.61, 5.63, 7.24], [9.0, 1.42, 1.3], [6.99, 4.3, 7.42], [1.38, 7.42, 5.47], [5.24, 3.98, 2.12], [10.29, 9.61, 5.37], [10.21, 3.7, 5.85], [6.99, 7.01, 6.77], [3.65, 8.1, 4.35], [2.9, 9.65, 2.7], [4.7, 6.15, 3.45], [7.61, 3.25, 5.27], [6.76, 8.99, 8.28], [5.87, 5.09, 5.4], [5.5, 4.29, 9.51], [0.86, 2.69, 1.07], [5.18, 8.53, 2.13], [6.39, 2.51, 0.63], [2.98, 4.24, 8.68], [4.64, 8.66, 9.67], [10.24, 1.2, 9.51], [1.73, 5.5, 0.15], [6.89, 7.8, 0.48], [6.6, 7.42, 4.27], [9.77, 2.63, 3.52], [1.65, 3.4, 3.89], [6.11, 10.02, 3.85], [8.57, 7.34, 9.05], [0.46, 9.03, 9.26], [10.13, 7.3, 0.78], [9.62, 7.84, 3.97], [1.91, 0.42, 0.66], [0.88, 0.75, 3.28], [1.04, 6.79, 8.29], [5.34, 9.12, 5.92], [8.35, 3.34, 9.75], [8.49, 3.73, 1.79], [7.84, 8.52, 2.49], [3.87, 0.73, 6.65], [8.69, 9.45, 0.16], [7.87, 9.14, 5.44], [0.86, 0.88, 7.12], [8.45, 5.76, 5.27], [2.11, 5.15, 6.51], [9.64, 5.22, 10.13], [4.7, 1.09, 2.35], [4.72, 6.46, 0.95], [3.76, 4.15, 4.73], [9.15, 5.21, 7.67], [0.46, 5.47, 4.24], [0.62, 3.63, 8.49], [2.82, 4.95, 2.28], [0.28, 4.83, 2.03], [2.3, 9.83, 5.47], [3.57, 6.58, 9.06], [7.08, 2.12, 2.98], [8.66, 0.15, 3.41], [7.59, 0.97, 9.46], [8.65, 6.25, 2.45], [2.98, 1.52, 4.33], [6.77, 0.24, 1.51], [1.42, 7.13, 2.76], [2.67, 9.61, 8.48], [5.26, 2.19, 4.69], [9.13, 1.3, 5.47]], "W": [[2.46, 1.83, 8.8], [4.96, 0.99, 9.27], [3.54, 2.75, 0.64], [2.38, 8.14, 0.5], [8.8, 2.39, 7.61], [9.03, 9.96, 7.68], [4.73, 3.08, 7.18], [6.64, 0.98, 6.86]]}}, "density": {"method": "The volume that VASP's r²SCAN gave after the learned potential's quench.", "known_error": "Against 31 measured amorphous metals it was 3% high on average, and its root-mean-square error in a change was 9%.", "g_per_cm3": 8.66}}